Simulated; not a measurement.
{"formula": "LaPd4CuIn2", "space_group": "R-3m", "property": "core-level shift in X-ray photoemission", "of": {"line": "Pd 3d", "reference": "palladium, in space group 225"}, "method": {"name": "r²SCAN without spin–orbit coupling, with a core electron lifted to the Fermi level on one atom in a supercell of 32 atoms, and the valence electrons relaxed (ΔSCF). Our own script subtracts the reference crystal's result", "program": "VASP 6.6.1", "known_error": "In our tests on 43 lines of metals it missed the measured shifts by 0.3 eV on average, and Pd's and Pt's in intermetallics were about 0.6 too high."}, "notes": ["The sites of Pd are numbered as the structure lists them, and a value without a site is the mean over its atoms.", "A positive shift is a higher binding energy than the reference's. The initial-state part is from the level's depth in the ground state, and the screening part is positive where the hole is screened less well than in the reference. Satellites, vibrations and surfaces are left out.", "The level's depth is from the crystal's own cell, and the screening part from two runs of the supercell with the same settings, with the hole and without. There the hole's atom is a species of its own, and the others may have softer PAW files.", "The reference was calculated at its measured structure."], "structure": {"cell": {"a": 4.464, "c": 26.395}, "sites": [["La", "3a", 0, 0, 0], ["Pd", "6c", 0, 0, 0.1324], ["Pd", "6c", 0, 0, 0.4026], ["Cu", "3b", 0, 0, 0.5], ["In", "6c", 0, 0, 0.2359]], "relaxed_in": "r²SCAN", "starting_structure": "a calculated one from the Alexandria database"}, "values": {"binding_energy_from_the_fermi_level_eV": 336.29, "binding_energy_shift_eV": 1.21, "initial_state_part_eV": 0.49, "screening_part_eV": 0.72, "binding_energy_from_the_fermi_level_by_site_eV": {"Pd1": 336.17, "Pd2": 336.41}, "binding_energy_shift_by_site_eV": {"Pd1": 1.09, "Pd2": 1.33}, "initial_state_part_by_site_eV": {"Pd1": 0.38, "Pd2": 0.6}, "screening_part_by_site_eV": {"Pd1": 0.71, "Pd2": 0.73}, "counted_from": "the Fermi level", "reference_counted_from": "the Fermi level"}, "ground_state": {"method": "r²SCAN", "program": "our DFT code", "energy_above_hull_meV_per_atom": 74, "magnetic_order": "none"}, "run_times": {"this_property": ["VASP, r²SCAN ground state with its core levels, 2 runs: 15 s (1 atom, 24×24×24 k-mesh) and 10 min (8 atoms, 722 k-points) on 16 vCPUs.", "VASP, r²SCAN ΔSCF core-level binding energy from a ground state and a core-hole run, 3 runs: from 4.9 min (27 atoms, 4×4×4 k-mesh) to 8.7 min (32 atoms, 50 k-points) on 16 vCPUs (AMD EPYC), summing to 22 min.", "Together these used 8.7 vCPU-hours.", "Its runs, timed or not, include those on its reference."]}}